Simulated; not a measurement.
{"formula": "CaSnF6", "space_group": "Fm-3m", "property": "point defect", "of": {"defect": "V on Sn's site"}, "method": {"name": "r²SCAN supercell at one k-point, searched from several starting structures in PBEsol, corrected for its size, and set against HSE06's band edges", "program": "VASP 6.6.1, with our DFT code for the band edges and the permittivity, and pydefect 0.10.1 for the correction", "known_error": "Twenty-nine levels of Ti to Cu, nearly all in tetrahedral semiconductors, were 0.2 eV from measured ones on average, but both in gaps of over 3.5 eV were 0.8 too high; formation energies were 0.5 eV off for Schottky and Frenkel pairs, nearly all in halides, and a like calculation of neutral oxygen vacancies was 0.8 eV off."}, "notes": ["Only the nearest neighbours are listed, so longer bonds may be left out.", "The remaining notes are on the crystal's structure and ground state.", "The gap of a halide in r²SCAN is typically 25 to 35% too narrow, by our tests."], "caution": "Some of these results are doubtful; see the notes after them.", "values": {"stable_charges": null, "transition_levels": null, "formation_energy_with_fermi_level_at_valence_band_top_eV": null, "formation_energy_with_fermi_level_in_mid_gap_eV": null}, "structure": {"cell": {"a": 8.427}, "sites": [["Ca", "4a", 0, 0, 0], ["Sn", "4b", 0.5, 0.5, 0.5], ["F", "24e", 0.2664, 0, 0]], "relaxed_in": "r²SCAN", "starting_structure": "a calculated one from the Materials Project"}, "ground_state": {"method": "r²SCAN", "program": "our DFT code", "energy_above_hull_meV_per_atom": 0, "magnetic_order": "none"}, "notes_on_the_results": {"notes": ["Charges from +1 to −3 were calculated, in a supercell of 48 atoms whose images lie 10.3 Å apart. There, at one mean-value k-point, away from Γ, VASP relaxed 23 defect structures with PBEsol, and then, with r²SCAN, the best at each charge that the defect held. A relaxation stops, often at its first step in the second functional, once it is predicted to gain under 4 meV more in the first or 8 meV in the second, and that gain is counted. One that runs out of steps may have up to 50 meV left. The size correction (after Kumagai and Oba) uses a static permittivity of 4.4.", "The band edges are HSE06's, by our DFT code, 8.1 eV apart. Aligned by the mean electrostatic potential, HSE06's valence-band top lies 1.12 eV below r²SCAN's, and its conduction-band bottom 0.28 eV above r²SCAN's, whose gap is 6.69 eV with the supercell's settings. These values leave out spin–orbit coupling, which hardly changes the ground state's gap. Unless it is said below, a deep level stays put while those edges move, so its depth changes by that edge's shift.", "The defect's levels aren't settled, since at a charge of −2 a run didn't finish or didn't settle, and at a charge of −3 the whole cell rearranged. Started from the same rearrangement, the perfect supercell gains nothing that matters in PBEsol, so the rearrangement is the defect's own, and reaches too far for this cell.", "The study goes on without counting those runs of the defect, so none of the numbers below is settled. As the Fermi level rises through the gap, the defect's charge goes from +1 to 0, then −1. (+1/0) lies 3.46 eV above the valence-band top and 4.64 eV below the conduction-band bottom. (0/−1) lies 6.08 eV above the valence-band top and 2.01 eV below the conduction-band bottom. A missing state could only deepen the donor level.", "At a charge of +1, it has 6 F at 1.79 Å, where Sn had 6 F at 1.97 Å. At a charge of 0, with one unpaired electron and 95% of the atoms' spin on one V, it has 6 F at 1.85 to 1.88 Å, where Sn had 6 F at 1.97 Å. At a charge of −1, with two unpaired electrons and 98% of the atoms' spin on one V, it has 6 F at 1.93 to 1.96 Å, where Sn had 6 F at 1.97 Å.", "Formation energy, not settled: 0.14 eV with the Fermi level in mid-gap (−3.32 eV at the valence-band top and −1.88 eV at the conduction-band bottom), under the conditions of growth that favour the defect most, with chemical potentials, counted from the elements at 0 K, of −5.51 eV for V and −3.55 eV for Sn, in equilibrium with solid CaVF₆ from the Materials Project. Where the energy is below zero, the defect would form until it had moved the Fermi level.", "At a charge of +1 the defect can capture an electron from the conduction-band bottom, which frees 4.64 eV. Its luminescence isn't settled, since its levels aren't, so these numbers are only for information. The atoms then move, by 2.2 amu^½ Å in mass-weighted distance, and give 1.44 eV to phonons, so the emission peaks at 3.20 eV. Of that relaxation, 0.65 eV is the correction for the cell's size, mostly for the ions' polarisation beyond it. The motion and its forces are only those within the cell. By the forces that set off that motion, the phonons' mean energy is 71 meV, and so the Huang–Rhys factor is 20. That makes the band 0.75 eV wide at half its height in the cold, and 0.80 eV at 300 K. The two states' parabolas cross 1.8 eV up, which is the classical barrier to capture without light. Any error in HSE06's gap passes into these energies.", "At a charge of −1, −2 and −3 at least one starting structure didn't settle, or rearranged the whole cell, and is left out. Where V has a partly filled d or f shell, its levels are less sure, since r²SCAN misplaces such a shell.", "Another form of this crystal is 2 meV per atom lower, so this one may be unstable to a distortion that this supercell can't hold."]}, "run_times": {"this_property": ["Our DFT code, HSE06 single point (8 atoms, 4×4×4 k-mesh): 12 s on 16 vCPUs (AMD EPYC).", "Our DFT code, r²SCAN single point with band energies (8 atoms, 5×5×5 k-mesh, bands at 4 k-points): 5 s on 4 vCPUs (AMD EPYC).", "Our DFT code, r²SCAN DFPT Γ-point phonons, permittivity and Born charges with their ground state (8 atoms, 4×4×4 k-mesh, further k-points of its own for the field's response): 27 s on 4 vCPUs (AMD EPYC).", "pydefect, finite-size charge corrections, 21 runs: 1 to 3 s each on 4 vCPUs (AMD EPYC), summing to 42 s.", "Its runs, timed or not, include those on the perfect crystal, and any on an element, but not those behind its hull of competing phases."]}}